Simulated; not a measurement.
{"formula": "VRuIr", "space_group": "Cmcm", "property": "optical response and colour of a metal", "method": {"name": "r²SCAN", "program": "dft", "known_error": "In our tests on 21 metals, its reflectance near 633 nm missed the measured one by 4 percentage points in the median, but by 19 to 28 in copper, TiN and AuAl₂, and in an earlier test by 38 in VN."}, "notes": ["The spectrum is that of independent particles, without local fields or spin–orbit coupling. The free electrons' damping isn't calculated, but taken as 0.1 eV. The transitions between bands are smeared by 0.1 eV, and their lifetimes, which would smooth peaks and dips, are left out.", "A reflectance is a flat surface's at normal incidence, and the colour is that of its mirror reflection in daylight. They and ε are means over polarisations. The film is free-standing and has that mean ε, and the sunlight is AM1.5G. The sphere is far smaller than the wavelength, and a value for a range is a mean over photon energy. The dip is the lowest clear local minimum from 390 to 750 nm, and its place is only rough.", "The lowest plasmon is taken as the first energy at which ε₁ rises through zero with an ε₂ under 2, or under 5 if that zero is sharp. The strongest peak of energy loss can lie far higher. Over 8 eV ε₁ often grazes zero, so the plasmon can be many eV wide, and another zero could have counted. Its energy hasn't been tested against measurement."], "structure": {"cell": {"a": 2.718, "b": 13.996, "c": 4.292}, "sites": [["V", "4c", 0, 0.1076, 0.25], ["Ru", "4c", 0, 0.7749, 0.25], ["Ir", "4c", 0, 0.4394, 0.25]], "relaxed_in": "r²SCAN", "starting_structure": "a calculated one from the Alexandria database"}, "values": {"unscreened_plasma_energy_of_free_electrons_eV": 5.03, "least_unscreened_plasma_energy_over_polarisations_eV": 4.24, "polarisation_of_plasmon_and_onset": "along a", "lowest_plasmon_eV": 11.33, "interband_onset_eV": null, "reflectance_percent": {"450 nm": 66, "550 nm": 64, "633 nm": 62, "650 nm": 62}, "permittivity_at_633_nm": {"ε1": 8.0, "ε2": 42}, "dip_in_reflectance": {"wavelength_nm": 690, "reflectance_percent": 61}, "interband_ε2": {"0.5 eV": 104, "0.75 eV": 75, "1 eV": 64, "1.25 eV": 49, "1.5 eV": 42, "2 eV": 42, "3 eV": 38, "5 eV": 10}, "colour_CIELAB": {"L*": 84, "a*": 1, "b*": -2, "C*": 3}, "sunlight_absorbed_by_an_opaque_piece_percent": 33, "daylight_through_a_10_nm_film_percent": 9, "width_of_hyperbolic_range_eV": 0.0, "absorption_of_a_small_sphere_in_water_um2_per_um3": {"400 to 700 nm": 6.2, "700 to 1350 nm": 3.0}, "mean_interband_ε2_from_800_to_2500_nm": 63}, "ground_state": {"method": "r²SCAN", "program": "dft", "energy_above_hull_meV_per_atom": 96, "magnetic_order": "none"}, "notes_on_the_results": {"notes": ["The free electrons' plasma energy is 5.03 eV (6.0 along a, 4.2 along b and 4.7 along c). The plasmon is given for light polarised along a, where the crystal conducts best. That polarisation's ε₁ first rises through zero at 1.71 eV, but with an ε₂ of 34 that is too damped to count as a plasmon. The lowest zero that is sharp, or has little loss, is the plasmon at 11.33 eV.", "For light polarised along a, the ε₂ of the transitions between bands is already over 1 at 0.3 eV, the lowest energy that is looked at, so no onset is given. A clear window, in which it stays under 1 just above the plasmon, is looked for only where the plasmon lies under 5 eV.", "At 633 nm, depending on the polarisation, it reflects 63% along a, 61% along b and 63% along c, a contrast of 2 points.", "The absorption of a small sphere of it in water has no strong, clear peak between 0.5 and 5 eV, but rises to 34 μm² per μm³ by 5 eV. The sphere's plasmon needs ε₁ near −3.5 and a small ε₂.", "From 0.80 eV to 1.70 eV, ε₁ is negative for one polarisation and positive for another, and that is the widest of several such stretches. But to count as hyperbolic it has to be larger in size than ε₂ in both, and no such range is 0.05 eV wide. Within that stretch it comes nearest at 1.28 eV, where ε is −17 + 47i along a, −3.4 + 54i along b and 13 + 48i along c."]}, "run_times": {"this_property": ["r²SCAN single point with independent-particle optics (6 atoms, 864 k-points, 432-point k-mesh for the optics, 106 bands, k·p interpolation between the k-points): 60 s on 4 vCPUs (AMD EPYC)."]}}